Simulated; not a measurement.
{"formula": "Rb2PdRh2S4", "space_group": "Fmmm", "property": "refractive index and optical absorption", "method": {"name": "r²SCAN by independent particles, moved to HSE06's gap, without excitons, local fields, phonons or spin–orbit coupling", "program": "dft", "known_error": "We have no test on magnets, and in our tests on 54 other crystals with direct gaps over 1.2 eV, it missed the refractive index measured below the gap by 3% on average."}, "notes": ["The onsets share the error of HSE06's gap. In our one test on a magnet of a 4d or 5d metal HSE06's gap was about 2 eV wider than the measured one, and in 44 magnetic insulators of 3d metals it missed by 0.7 eV on average.", "The remaining notes are on the crystal's structure and ground state.", "r²SCAN can choose the wrong magnetic order, or give one to a crystal that really has none."], "caution": "Some of these results are doubtful; see the notes after them.", "values": {"refractive_index_at_long_wavelengths": 2.82, "electronic_permittivity": 7.93, "refractive_index_at_589_nm": 2.85, "refractive_index_at_589_nm_by_polarisation": {"along a": 3.02, "along b": 2.95, "along c": 2.56}, "birefringence_at_long_wavelengths": 0.787, "birefringence_at_589_nm": 0.461, "abbe_number": null, "onset_of_direct_absorption_at_1_per_μm_eV": 1.27, "onset_above_band_gap_eV": 0.06, "onset_of_direct_absorption_at_10_per_μm_eV": 1.36, "direct_absorption_at_589_nm_per_μm": 1.6, "efficiency_of_an_ideal_solar_cell_0.5_μm_thick_by_direct_absorption_percent": 30.4}, "structure": {"cell": {"a": 6.006, "b": 10.578, "c": 13.76}, "sites": [["Rb", "8i", 0, 0, 0.3418], ["Pd", "4a", 0, 0, 0], ["Rh", "8e", 0.25, 0.25, 0], ["S", "16m", 0, 0.1666, 0.1133]], "relaxed_in": "r²SCAN", "starting_structure": "a calculated one from the Open Quantum Materials Database"}, "ground_state": {"method": "r²SCAN", "program": "dft", "energy_above_hull_meV_per_atom": 27, "magnetic_order": "antiferromagnetic"}, "notes_on_the_results": {"notes": ["Every transition is moved up by 1.03 eV, which makes the least direct gap 1.27 eV, as in HSE06. The band gap in HSE06 is 1.21 eV, and without phonons nothing is absorbed between the two.", "The transition across r²SCAN's least direct gap is weak: its Kane energy 2|p|²/m is 0.03 eV, as a mean over polarisations (0.00 along a, 0.09 along b and 0.00 along c). The first transition at that point whose mean Kane energy is 1 eV or more lies 2.57 eV higher. But absorption is strong just above that gap, so the transition across the least direct gap doesn't describe the edge.", "Some polarisation reaches 1 per μm at 1.27 eV, and at 1.79 eV all of them do, a spread of 0.52 eV. By axis, it is first reached at 1.29 eV along a, 1.27 eV along b and 1.79 eV along c.", "Up to 8 eV, the mean ε₂, smoothed by 0.1 eV, has peaks of 9.1 at 1.4 eV, 2.8 at 2.3 eV, 9.0 at 4.0 eV and 5.6 at 5.3 eV.", "Light of 589 nm lies above the direct gap, so the index there is the real part of a complex one, which we haven't tested and which can change fast with the wavelength. The mean index rises by 0.2345 from 656 to 486 nm, for an Abbe number of 8.0, which doesn't count, since the crystal absorbs at or near those wavelengths.", "Sunlight (AM1.5G) offers 39.4 mA/cm² above the band gap of 1.21 eV, of which a film 500 nm thick on a mirror, with no reflection at its front, absorbs 36.1 by direct transitions. With only the radiative loss of a perfect absorber with that gap, a film's efficiency would be 30.4%. That is as uncertain as the absorption near the edge.", "The shift exceeds the gap that it corrects, so the strength of the absorption near the edge is uncertain. Where that absorption is strong, the index is uncertain too, even at long wavelengths. In a magnet one shift for all transitions is crude, and those within an ion's own shell, which colour many such crystals, are missing.", "HSE06 can hold up moments and open a false gap in a compound of a 4d or 5d metal that is really a metal, as many ruthenates and molybdates are.", "The remaining notes are on the crystal's structure and ground state.", "Calculated moments can open a gap as narrow as this crystal's in one that is really a metal, as r²SCAN's do in TaSe₂, though a real gap may also be wider.", "The ground state leaves out spin–orbit coupling, which is strong on Rh, and can change or remove the moments, and with them the order and any gap."]}, "run_times": {"this_property": ["HSE06 single point with band energies (18 atoms, 24 k-points, bands at 6 k-points, spin-polarised): 1.8 min on 16 vCPUs (Intel Xeon).", "r²SCAN single point with independent-particle optics (18 atoms, 108 k-points, 205 bands, k·p interpolation between the k-points, spin-polarised): 47 s on 16 vCPUs (AMD EPYC).", "r²SCAN single point with independent-particle optics (18 atoms, 108 k-points, 1 k-point for the optics, 53 empty bands, spin-polarised): 19 s on 16 vCPUs (AMD EPYC).", "Together these used 46 vCPU-minutes."]}}